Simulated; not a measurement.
{"formula": "LaIr4Ga6", "space_group": "P-6m2", "property": "Mössbauer parameters", "of": {"nucleus": "193Ir"}, "method": {"name": "r²SCAN", "program": "dft", "known_error": "These runs use's own PAW data, which differ from the ground state's."}, "notes": ["Spin–orbit coupling is left out, which can move the gradients at and beside Ir. In our tests it moved some heavy elements' by next to nothing, and Bi's in Bi₂Se₃ by over half.", "Where the asymmetry is near 1, the signs and Vzz's axis say little."], "caution": "Some of these results are doubtful; see the notes after them.", "structure": {"cell": {"a": 7.346, "c": 3.953}, "sites": [["La", "1a", 0, 0, 0], ["Ir", "1c", "1/3", "2/3", 0], ["Ir", "3k", 0.7953, 0.2047, 0.5], ["Ga", "3j", 0.5327, 0.4673, 0], ["Ga", "3k", 0.1964, 0.8036, 0.5]], "relaxed_in": "r²SCAN", "starting_structure": "a calculated one from the Alexandria database"}, "values": {"sites": {"Ir1": {"isomer_shift_mm_per_s": 0.96, "quadrupole_splitting_mm_per_s": null}, "Ir2": {"isomer_shift_mm_per_s": 0.38, "quadrupole_splitting_mm_per_s": 2.77, "Vzz_1e21_V_per_m2": 16.2, "asymmetry": 0.83, "Vzz_axis": "along c"}}, "mean_isomer_shift_mm_per_s": 0.53}, "ground_state": {"method": "r²SCAN", "program": "dft", "energy_above_hull_meV_per_atom": 34, "magnetic_order": "none"}, "notes_on_the_results": {"notes": ["The parameters are for atoms at rest. Velocities are for the γ ray of 73 keV. The splitting has the sign of eQVzz, for the ground level's tabulated quadrupole moment Q of +751 mb (Stone, IAEA, INDC(NDS)-0833, 2021). A site's number counts its element's sites in the structure's order.", "At Ir1 the calculation gives a quadrupole splitting of −0.01 mm/s, from Vzz = −0.068 along c and η = 0 (a coarser mesh of k-points changes it by 0.09 mm/s), with Vzz in 10²¹ V/m². The mesh changes the quadrupole splitting by more than its size, so it isn't given as a value.", "By Löwdin's projections in the DFT code, Ir1's d orbitals hold 8.18 electrons, and dxy + dx²−y² − (dxz + dyz)/2 − dz² is +0.05, with z along the axis of Vzz; Ir2's d orbitals hold 8.13 electrons, and dxy + dx²−y² − (dxz + dyz)/2 − dz² is −0.04, with z along the axis of Vzz. These counts move charge from anions to cations, so they compare only between sites with like neighbours, and to about 0.03 electron. A positive imbalance makes Vzz more positive, but uneven p orbitals, which aren't counted, often outweigh it.", "The isomer shift is against Ir metal, from the density at the nucleus by a straight line that is fitted to the measured shifts of 7 sites. So few sites make the known error itself unsure, and five of them are complex ions, which we calculated in salts of our own choice."]}, "run_times": {"this_property": ["r²SCAN single point with electric field gradients (11 atoms, 1,296 k-points): 54 s on 4 vCPUs (Intel Xeon).", "r²SCAN single point with electric field gradients on a coarser k-mesh as a check (11 atoms, 637 k-points): 28 s on 4 vCPUs (Intel Xeon).", "r²SCAN single point (11 atoms, 637 k-points): 38 s on 4 vCPUs (AMD EPYC).", "Together these used 8.0 vCPU-minutes."]}}